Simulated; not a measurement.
{"formula": "La3Mg3Pd2Pt", "space_group": "P-62m", "property": "Bader charges", "method": {"name": "r²SCAN, with Bader's analysis of the density", "program": "our DFT code", "known_error": "In our tests on over 100 crystals, our DFT code's and VASP's mean charges of an element differed by 0.01 e in the median, and by about 0.3 e at most, in perchlorates, where our DFT code's match a calculation with all the electrons."}, "notes": ["A Bader charge is not an oxidation state: in a salt it's usually smaller, and in an alloy it also counts how the atoms share the space.", "Our own script averages the atoms' charges, and gives any maximum of the density on a bond between two like atoms of a non-metal or metalloid to those atoms.", "Electrons between the atoms, as in an electride, count as an atom's unless the density has a maximum there.", "The values leave out spin–orbit coupling."], "values": {"mean_charges_e": {"La": 1.3, "Mg": 1.29, "Pd": -2.18, "Pt": -3.43}, "mean_basin_volumes_Å3": {"La": 24.4, "Mg": 8.9, "Pd": 35.2, "Pt": 44.5}}, "structure": {"cell": {"a": 7.699, "c": 4.187}, "sites": [["La", "3f", 0.4139, 0, 0], ["Mg", "3g", 0.7683, 0, 0.5], ["Pd", "2d", "1/3", "2/3", 0.5], ["Pt", "1a", 0, 0, 0]], "relaxed_in": "r²SCAN", "starting_structure": "a calculated one from the Open Quantum Materials Database"}, "ground_state": {"method": "r²SCAN", "program": "our DFT code", "energy_above_hull_meV_per_atom": 9, "magnetic_order": "none"}, "run_times": {"this_property": ["Our DFT code, r²SCAN single point with Bader charges (9 atoms, 588 k-points): 44 s on 4 vCPUs (AMD EPYC)."]}}